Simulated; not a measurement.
{"formula": "La2PS", "space_group": "P4/mmm", "property": "relaxed structure and formation energy", "method": {"name": "r²SCAN+rVV10", "program": "dft"}, "notes": ["A learned potential took the relaxation's first steps, and DFT finished it. No distortion of lower symmetry was looked for, except any that an order of spins or orbitals brings, so the crystal may be unstable against one.", "The hull is built from a list of measured and predicted phases of these elements, in the same method. Most of those were relaxed by a learned potential and then loosely by DFT, which in a few left the potential's cell as it was.", "The states at the Fermi level are averaged over about 0.1 eV.", "A label such as La1 counts that element's sites, in the structure's order.", "The formation energy is relative to double hcp La, black P (measured enthalpies usually start from red P or else from white P, which lies higher) and orthorhombic S₈."], "values": {"formation_energy_eV_per_atom": -2.194, "energy_above_hull_meV_per_atom": 1, "cohesive_energy_eV_per_atom": 5.96, "band_gap_eV": 0.0, "states_at_fermi_level_per_eV_per_atom": 0.34, "unenhanced_sommerfeld_coefficient_mJ_per_K2_per_mol_of_atoms": 0.81, "density_g_per_cm3": 5.36, "volume_Å3_per_atom": 26.4, "magnetic_order": "none", "dimensions_of_bonding": 3, "is_polar": false, "nearest_neighbours_Å": {"La–P": 2.97, "La–S": 2.97}, "neighbours": {"La1": "2 P at 2.97 Å and 4 S at 2.98 Å [LaP₂S₄ octahedron]", "La2": "2 S at 2.97 Å and 4 P at 2.98 Å [LaS₂P₄ octahedron]", "P": "6 La (2 at 2.97 and 4 at 2.98 Å)", "S": "6 La (2 at 2.97 and 4 at 2.98 Å)"}, "lowest_mixture_of_other_formulas": [{"formula": "La3P2S", "space_group": "Immm", "share_of_atoms": 0.5, "formation_energy_eV_per_atom": -2.094, "structure_is_from": "Alexandria"}, {"formula": "La3PS2", "space_group": "Immm", "share_of_atoms": 0.5, "formation_energy_eV_per_atom": -2.296, "structure_is_from": "Alexandria"}], "energy_above_that_mixture_meV_per_atom": 1}, "structure": {"cell": {"a": 4.214, "c": 5.945}, "sites": [["La", "1a", 0, 0, 0], ["La", "1d", 0.5, 0.5, 0.5], ["P", "1b", 0, 0, 0.5], ["S", "1c", 0.5, 0.5, 0]], "relaxed_in": "r²SCAN+rVV10", "before_relaxation": {"source": "a calculated one from the Alexandria database", "space_group": "P4/mmm", "cell": {"a": 4.217, "c": 5.956}, "sites": [["La", "1a", 0, 0, 0], ["La", "1d", 0.5, 0.5, 0.5], ["P", "1b", 0, 0, 0.5], ["S", "1c", 0.5, 0.5, 0]]}}, "notes_on_the_results": {"notes": ["Through its 2 P and 4 S, La1 shares edges with 12 La, and corners with 6 La (La–P/S–La 180°). Through its 4 P and 2 S, La2 shares edges with 12 La, and corners with 6 La (La–S/P–La 180°).", "Another structure of this formula, one built by analogy with a form of Y₂PS, in space group R-3m, lies 4 meV per atom below the crystal, which counts as a tie, and has nearly the same volume.", "No lower state came from starting with parallel spins."], "on_the_method": {"known_error": "On compounds with a large volume per atom in our tests, it missed measured formation enthalpies by 0.06 eV per atom and volumes by 1.7% on average. Its competing phases and elements may have used any of our builds. Put on one zero, their energies agreed within 0.13 meV per atom in nine of ten, but about one magnetic run in fifty ended in another state."}}, "run_times": {"relaxation_and_ground_state": ["The learned potential PET-MAD, first guess at the structure, which DFT may not use (4 atoms): 10 s on 4 vCPUs (AMD EPYC).", "r²SCAN+rVV10 single point, 4 runs (4 atoms): from 7 s (294 k-points, light settings) to 9 s (96 k-points, spin-polarised) on 4 vCPUs (AMD EPYC), summing to 31 s.", "r²SCAN+rVV10 relaxation (4 atoms, 392 k-points, 2 steps): 8 s on 4 vCPUs (AMD EPYC).", "r²SCAN+rVV10 relaxation (4 atoms, 1,936 k-points, 4 steps): 10 s on 16 vCPUs (AMD EPYC).", "r²SCAN+rVV10 single point with band energies (4 atoms, 400 k-points, bands at 207 k-points): 12 s on 4 vCPUs (AMD EPYC).", "Together these used 6.7 vCPU-minutes."]}}